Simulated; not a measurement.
{"formula": "SrNi4O8", "space_group": "R-3m", "property": "vacancy", "of": {"defect": "Sr vacancy", "charge": 0}, "method": {"name": "r²SCAN+U (U = 2.4 eV on Ni) supercell, relaxed in a fixed cell", "program": "dft"}, "notes": ["It is in an antiferromagnetic supercell of 78 atoms that repeats every 10.5 Å.", "In the compound the chemical potential of Sr is at most its element's, and wherever it is lower, the vacancy costs less by as much.", "Only the neutral defect was calculated, though in a crystal with a gap a charged one may cost less.", "The remaining notes are on the crystal's structure and ground state.", "In our tests on oxides of divalent Mn or Ni, the gap in r²SCAN with a U was mostly too narrow, by up to 1.8 eV.", "r²SCAN+U can choose the wrong magnetic order, or give one to a crystal that really has none."], "caution": "The crystal's structure or ground state is in some doubt; see the notes after the results.", "values": {"formation_energy_with_its_atom_put_in_its_element_eV": 8.73, "element_as": "fcc Sr (space group Fm-3m, ferromagnetic in r²SCAN, unlike the real metal; the moments lower that metal by about 8 meV per Sr atom)", "change_of_net_moment_muB": 0.0}, "structure": {"cell": {"a": 5.667, "c": 17.92}, "sites": [["Sr", "3a", 0, 0, 0], ["Ni", "3b", 0, 0, 0.5], ["Ni", "9d", 0.5, 0, 0.5], ["O", "6c", 0, 0, 0.2198], ["O", "18h", 0.1562, 0.8438, 0.1114]], "relaxed_in": "r²SCAN+U (U = 2.4 eV on Ni)", "starting_structure": "a calculated one from the Materials Project"}, "ground_state": {"method": "r²SCAN+U", "program": "dft", "energy_above_hull_meV_per_atom": 38, "magnetic_order": "antiferromagnetic"}, "notes_on_the_results": {"notes": ["Relaxing moves the nearest atoms: 6 O by 0.04 to 0.17 Å outwards.", "The crystal's gap in r²SCAN+U is 0.52 eV, and the vacancy leaves no level deep in it, and no free electrons or holes.", "If Sr's charge in the crystal is +2, as was assumed, its vacancy leaves two holes. A U can hold them on single atoms, so relaxations were started with them on chosen atoms, and with none chosen. In the lowest, they go partly to 2 Ni at 4.4 Å from the empty site. The moment within those atoms' spheres is 1.0 μB, against 1.7 in the crystal. Every start ended in that state. No start put a lone hole on a single anion. Other placements may be lower.", "A learned potential (PET-OMat) gave DFT its first guess, and found no other low minimum by pushing the atoms around this vacancy. A further starting structure for DFT had a new bond between two of the vacancy's anions. That gave no clearly lower form. Also relaxed: the same site from a starting structure with bonded anions, 1.21 eV higher (its largest move is O's 1.09 Å and its shortest new contact is O–O at 1.37 Å).", "The remaining notes are on the crystal's structure and ground state.", "Learned potentials relaxed some other structures of this formula and put them higher, and DFT didn't calculate them, so one may still be lower."]}, "run_times": {"this_property": ["The learned potential PET-OMat, relaxations of a supercell with a vacancy (77 atoms, 1 defect position): 50 s on 16 vCPUs (AMD EPYC).", "r²SCAN+U relaxation in a fixed cell, 5 runs (12 k-points, spin-polarised): from 1.9 min (78 atoms, 5 steps) to 14 min (77 atoms, 16 steps) on 16 vCPUs, summing to 33 min.", "r²SCAN+U single point, 2 runs (26 atoms, spin-polarised): 65 s (36 k-points) and 5.1 min (144 k-points) on 4 vCPUs (Intel Xeon).", "r²SCAN+U single point (77 atoms, 48 k-points, spin-polarised): 5.4 min on 16 vCPUs (AMD EPYC).", "Together these used 11 vCPU-hours.", "Its runs, timed or not, include those on the perfect crystal, but not any shared ones behind its element's energy."]}}